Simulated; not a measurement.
{"formula": "Rb4NaZn3F12", "space_group": "Im-3m", "property": "electric field gradients and quadrupole couplings", "method": {"name": "r²SCAN", "program": "dft", "known_error": "In our tests on 74 crystals, none a known magnet or with a U, 83 quadrupole couplings lay typically 10% from the measured ones, but small ones can be far off, and in four salts with nearly degenerate d orbitals Fe's Mössbauer splittings were mostly 1.6 to 3 times too large."}, "notes": ["The gradients are for atoms at rest. Vzz is the tensor's principal value of largest size. A coupling is the size of eQVzz/h, for the isotope's tabulated quadrupole moment Q (Stone, IAEA, INDC(NDS)-0833, 2021). A site's number counts its element's sites in the structure's order.", "The gradients are those of the magnetic state, whose order, uneven filling of the orbitals or slight distortion can give a site a gradient or an asymmetry that the structure's symmetry forbids. Where it makes a site's atoms differ, the largest is given. An NQR line leaves out the hyperfine field of that order, which would split it.", "The remaining notes are on the crystal's structure and ground state.", "Without a U, r²SCAN can turn an insulating oxide or halide with moments into a metal.", "r²SCAN can give a metal moments that are too large, or that the real one lacks, and can choose the wrong order."], "caution": "Some of these results are doubtful; see the notes after them.", "structure": {"cell": {"a": 8.307}, "sites": [["Rb", "8c", 0.25, 0.25, 0.25], ["Na", "2a", 0, 0, 0], ["Zn", "6b", 0, 0.5, 0.5], ["F", "12d", 0.25, 0, 0.5], ["F", "12e", 0.2715, 0, 0]], "relaxed_in": "r²SCAN", "starting_structure": "a calculated one from the Alexandria database"}, "values": {"sites": {"Rb": {"Vzz_1e21_V_per_m2": 0.96, "asymmetry": 0.0, "isotope": "87Rb", "quadrupole_coupling_size_MHz": 3.1, "highest_NQR_line_MHz": 1.55}, "Na": {"Vzz_1e21_V_per_m2": 0.0}, "Zn": {"Vzz_1e21_V_per_m2": -2.88, "asymmetry": 0.0, "Vzz_axis": "along ⟨100⟩ (towards a neighbouring F)", "isotope": "67Zn", "quadrupole_coupling_size_MHz": 8.5, "highest_NQR_line_MHz": 2.55}, "F1": {"Vzz_1e21_V_per_m2": 11.8, "asymmetry": 0.0}, "F2": {"Vzz_1e21_V_per_m2": 10.8, "asymmetry": 0.0}}}, "ground_state": {"method": "r²SCAN", "program": "dft", "energy_above_hull_meV_per_atom": 0, "magnetic_order": "ferromagnetic", "kind_of_order_is_decided_in_this_method": false}, "notes_on_the_results": {"notes": ["Among the atoms of Zn, Vzz lies along 3 different directions.", "At Rb, F1 and F2, a coarser mesh of k-points may change the gradient by up to a quarter, or by 0.04 × 10²¹ V/m² where it is small.", "The remaining notes are on the crystal's structure and ground state.", "The ground state's Fermi level lies about 0.2 eV below a gap of about 5.8 eV, with 1 hole between them for every 20 atoms. A functional without exact exchange, or a high symmetry, can spread out a carrier that the real crystal traps."]}, "run_times": {"this_property": ["r²SCAN single point with electric field gradients, 2 runs (20 atoms, spin-polarised): 24 s (7×7×7 k-mesh) and 49 s (9×9×9 k-mesh) on 16 vCPUs (Intel Xeon)."]}}